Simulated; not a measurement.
{"formula": "Sc4InC2Bi", "space_group": "P-6m2", "property": "electric field gradients and quadrupole couplings", "method": {"name": "r²SCAN", "program": "dft", "known_error": "In our tests on 74 crystals, 83 quadrupole couplings of various elements lay typically 10% from the measured ones, and within 25% four times in five, though small ones can be far off."}, "notes": ["The gradients are for atoms at rest. Vzz is the tensor's principal value of largest size. A coupling is the size of eQVzz/h, for the isotope's tabulated quadrupole moment Q (Stone, IAEA, INDC(NDS)-0833, 2021, and for Bi arXiv:2503.19488). A site's number counts its element's sites in the structure's order. The gradients are calculated with harder PAW data than usual, which can change the gradients at elements other than Bi by about a tenth.", "Spin–orbit coupling is left out, which can move the gradients at and beside In and Bi. In our tests it moved some heavy elements' by next to nothing, and Bi's in Bi₂Se₃ by over half."], "caution": "Some of these results are doubtful; see the notes after them.", "values": {"sites": {"Sc1": {"Vzz_1e21_V_per_m2": 2.35, "asymmetry": 0.0, "isotope": "45Sc", "quadrupole_coupling_size_MHz": 12.5, "highest_NQR_line_MHz": 2.68}, "Sc2": {"Vzz_1e21_V_per_m2": 0.85, "asymmetry": 0.0, "isotope": "45Sc", "quadrupole_coupling_size_MHz": 4.52, "highest_NQR_line_MHz": 0.968}, "In": {"Vzz_1e21_V_per_m2": -32.7, "asymmetry": 0.0, "isotope": "115In", "quadrupole_coupling_size_MHz": 610, "highest_NQR_line_MHz": 102}, "C": {"Vzz_1e21_V_per_m2": 0.51, "asymmetry": 0.0}, "Bi": {"Vzz_1e21_V_per_m2": -79.8, "asymmetry": 0.0, "Vzz_axis": "along c", "isotope": "209Bi", "quadrupole_coupling_size_MHz": 814, "highest_NQR_line_MHz": 136}}}, "structure": {"cell": {"a": 3.401, "c": 14.926}, "sites": [["Sc", "2g", 0, 0, 0.3308], ["Sc", "2h", "1/3", "2/3", 0.1699], ["In", "1a", 0, 0, 0], ["C", "2i", "2/3", "1/3", 0.2544], ["Bi", "1d", "1/3", "2/3", 0.5]], "relaxed_in": "r²SCAN", "starting_structure": "a calculated one from the Open Quantum Materials Database"}, "ground_state": {"method": "r²SCAN", "program": "dft", "energy_above_hull_meV_per_atom": 1, "magnetic_order": "none"}, "notes_on_the_results": {"notes": ["By Löwdin's projections, Bi's p orbital along the axis of Vzz holds 1.47 electrons, and the two across it 1.07 each on average. These counts move charge from anions to cations, so they compare only between sites with like neighbours, and to about 0.03 electron. In our tests such counts followed large changes of a gradient, but not always those of about 10%.", "At Sc1, Sc2, In and C, a coarser mesh of k-points may change the gradient by up to a quarter, or by 0.04 × 10²¹ V/m² where it is small."]}, "run_times": {"this_property": ["r²SCAN single point with electric field gradients (8 atoms, 3,456 k-points, 800 eV cutoff): 34 s on 16 vCPUs (AMD EPYC).", "r²SCAN single point with electric field gradients (8 atoms, 1,805 k-points, 800 eV cutoff): 67 s on 4 vCPUs (AMD EPYC).", "r²SCAN single point (8 atoms, 900 k-points): 24 s on 4 vCPUs (AMD EPYC).", "Together these used 15 vCPU-minutes."]}}